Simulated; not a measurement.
{"formula": "YbAu3Ga7", "space_group": "R-3c", "property": "Bader charges", "method": {"name": "r²SCAN, with Bader's analysis of the density", "program": "our DFT code", "known_error": "In our tests on over 100 crystals, our DFT code's and VASP's mean charges of an element differed by 0.01 e in the median, and by about 0.3 e at most, in perchlorates, where our DFT code's match a calculation with all the electrons."}, "notes": ["Sites are numbered by element in the order of the structure's list, and are given only where an element's atoms differ by 0.05 e or more.", "A Bader charge is not an oxidation state: in a salt it's usually smaller, and in an alloy it also counts how the atoms share the space.", "Our own script averages the atoms' charges, and gives any maximum of the density on a bond between two like atoms of a non-metal or metalloid to those atoms.", "Electrons between the atoms, as in an electride, count as an atom's unless the density has a maximum there.", "The values leave out spin–orbit coupling.", "The remaining notes are on the crystal's structure and ground state.", "r²SCAN binds trivalent Yb too weakly, by about 0.6 eV for each Yb atom beyond its usual error, and divalent YbCl₂ by 0.4, in our tests against measurement. It also puts Yb's filled 4f levels too high, which narrows the gap of a compound of divalent Yb or closes it."], "caution": "The crystal's structure or ground state is in some doubt; see the notes after the results.", "values": {"mean_charges_e": {"Yb": 1.48, "Au": -1.19, "Ga": 0.3}, "charges_of_unlike_sites_e": {"Ga1": 0.45, "Ga2": 0.28}, "mean_basin_volumes_Å3": {"Yb": 16.6, "Au": 24.1, "Ga": 16.0}}, "structure": {"cell": {"a": 8.179, "c": 20.815}, "sites": [["Yb", "6b", 0, 0, 0], ["Au", "18e", 0.3175, 0, 0.25], ["Ga", "6a", 0, 0, 0.25], ["Ga", "36f", 0.0123, 0.2048, 0.1345]], "relaxed_in": "r²SCAN", "starting_structure": "a measured one from the Crystallography Open Database"}, "ground_state": {"method": "r²SCAN", "program": "our DFT code", "energy_above_hull_meV_per_atom": 8, "magnetic_order": "none"}, "notes_on_the_results": {"notes": ["The remaining notes are on the crystal's structure and ground state.", "Spin–orbit coupling takes the ground state's density of states at the Fermi level from 0.47 to 0.88 per eV per atom. So large a change may come from a sharp peak, and is then unreliable."]}, "run_times": {"this_property": ["Our DFT code, r²SCAN single point with Bader charges (22 atoms, 6×6×6 k-mesh): 42 s on 16 vCPUs (AMD EPYC)."]}}